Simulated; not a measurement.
{"formula": "Sr2MgUO6", "space_group": "P2_1/c", "property": "dielectric response", "method": {"name": "r²SCAN perturbation theory, at 0 K", "program": "dft", "known_error": "In our tests against measurements, in r²SCAN, electronic permittivities under 5, in transition metals' compounds, were typically 10% off (4 crystals), and static ones under 20 were 4% off (85, mostly measured at room temperature), but no tested crystal had Pa or a heavier actinide."}, "notes": ["The indices and the reflectance, at normal incidence, hold well below the gap and above the vibrations, and the polarisability is by Clausius and Mossotti's relation. A single permittivity is a mean over directions, and the single index and the reflectance follow from the mean electronic permittivity. The principal indices are listed lowest first, and the birefringence is their spread.", "Tensors have x along a and y in the plane of a and b, and a Born tensor is that of the atom at its site's listed position, with a row for each direction of the field. An element's sites are numbered in the structure's order.", "The listed frequencies are harmonic, at Γ and transverse, with each degenerate set given once. Stability away from Γ wasn't calculated.", "The values leave out spin–orbit coupling.", "The remaining notes are on the crystal's structure and ground state.", "Where empty 5f levels set the gap, that in r²SCAN can be far narrower than a hybrid functional's, and we haven't tested it against measurement.", "With spin–orbit coupling a gap in r²SCAN is usually too narrow, so it needn't be nearer the real one than the gap without."], "values": {"static_permittivity": 14.1, "electronic_permittivity": 3.85, "ionic_permittivity": 10.2, "refractive_index": 1.96, "principal_refractive_indices": [1.955, 1.956, 1.974], "birefringence": 0.019, "reflectance_below_the_gap": 0.105, "electronic_polarisability_Å3_per_formula_unit": 16.0, "static_permittivity_tensor": [[13.3, 0, 0.2], [0, 14.2, 0], [0.2, 0, 14.7]], "electronic_permittivity_tensor": [[3.88, 0, 0.03], [0, 3.82, 0], [0.03, 0, 3.83]], "born_charges_e": [{"site": "Sr", "mean": 2.49, "tensor": [[2.55, 0.12, 0.14], [0.16, 2.47, 0.04], [-0.09, 0.13, 2.45]]}, {"site": "Mg", "mean": 2.73, "tensor": [[2.7, 0.21, -0.33], [-0.21, 2.76, 0.03], [0.31, 0.09, 2.72]]}, {"site": "U", "mean": 4.97, "tensor": [[5.04, 0.06, 0.13], [0.06, 4.88, -0.13], [0.02, -0.05, 5.01]]}, {"site": "O1", "mean": -2.11, "tensor": [[-2.67, 0.8, -0.21], [0.81, -2.1, 0.19], [-0.25, 0.14, -1.57]]}, {"site": "O2", "mean": -2.12, "tensor": [[-2.09, -0.82, -0.24], [-0.82, -2.71, -0.35], [-0.27, -0.29, -1.55]]}, {"site": "O3", "mean": -2.11, "tensor": [[-1.66, 0.02, 0.42], [0.09, -1.48, 0.17], [0.45, 0.15, -3.2]]}], "infrared_active_frequencies_cm-1": [79, 86, 108, 132, 135, 137, 138, 154, 156, 234, 236, 239, 258, 258, 268, 276, 280, 291, 294, 313, 327, 331, 334, 338, 343, 352, 384, 557, 558, 564, 569, 571, 599], "permittivity_that_each_adds": [0.11, 0.23, 0.0, 0.8, 1.02, 1.24, 0.28, 0.85, 0.22, 0.01, 0.02, 0.0, 0.22, 0.15, 0.29, 0.03, 0.04, 0.42, 0.31, 0.5, 0.59, 0.09, 0.53, 0.7, 0.32, 0.0, 0.01, 0.42, 0.13, 0.38, 0.3, 0.0, 0.0], "other_optical_frequencies_cm-1": [95, 109, 116, 129, 131, 138, 147, 154, 172, 225, 252, 269, 282, 311, 366, 371, 377, 397, 417, 422, 437, 624, 728, 744], "highest_polar_longitudinal_frequency_cm-1": 689}, "structure": {"cell": {"a": 5.789, "b": 5.823, "c": 10.009, "beta": 125.16}, "sites": [["Sr", "4e", 0.2412, 0.0332, 0.7487], ["Mg", "2a", 0, 0, 0], ["U", "2d", 0.5, 0, 0.5], ["O", "4e", 0.1779, 0.2122, 0.462], ["O", "4e", 0.2468, 0.7167, 0.4592], ["O", "4e", 0.3268, 0.0186, 0.2518]], "relaxed_in": "r²SCAN", "starting_structure": "a calculated one from the Materials Project"}, "ground_state": {"method": "r²SCAN", "program": "dft", "energy_above_hull_meV_per_atom": 9, "magnetic_order": "none"}, "notes_on_the_results": {"notes": ["Of the 10.2 that the ions add to the mean permittivity, 1.24 comes from the vibration at 137 cm⁻¹ (kinetic energy 56% Sr and 32% U), 1.02 from that at 135 cm⁻¹ (51% Sr, 34% U and 12% O) and 0.85 from that at 154 cm⁻¹ (62% Sr, 21% U and 14% O). The lowest vibration that adds 0.1 or more is at 79 cm⁻¹ (46% U, 41% Sr and 12% O), and adds 0.11. The polar vibrations' mean frequency, weighted by what each adds and taken over inverse squares, is 177 cm⁻¹.", "The lowest optical vibration's kinetic energy is 46% U, 41% Sr and 12% O, and the highest one's 100% O.", "The structure's symmetry forbids piezoelectricity."]}, "run_times": {"this_property": ["r²SCAN DFPT Γ-point phonons, permittivity and Born charges with their ground state (20 atoms, 60 k-points, 96-point k-mesh for the field's response in a reduced basis): 82 min on 4 vCPUs (Intel Xeon Platinum 8259CL)."]}}